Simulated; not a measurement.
{"formula": "PbInClF2", "space_group": "P2_1/m", "property": "effective masses", "method": {"name": "r²SCAN+rVV10 without spin–orbit coupling or phonons, as the bare bands' conductivity masses, averaged over each edge's carriers at 300 K", "program": "The DFT code and BoltzTraP2 26.3.1", "known_error": "Without spin–orbit coupling, masses in compounds of Tl, Pb, Bi, Po or At can be far off, and in our tests on two lead chalcogenides were about four times the measured ones or more."}, "notes": ["A carrier's mass is the harmonic mean over directions.", "The distance to the next band is the least at one k-point, among the states within 0.1 eV of the edge.", "Spin–orbit coupling on its heavy atoms can change the masses markedly.", "Coordinates of k are in the reciprocal axes of the conventional cell.", "The remaining notes are on the crystal's structure and ground state.", "Without spin–orbit coupling, the gap in r²SCAN+rVV10 of a halide of Tl or Pb is typically about 10% too narrow.", "With spin–orbit coupling a gap in r²SCAN+rVV10 is usually too narrow, so it needn't be nearer the real one than the gap without."], "values": {"electron_mass_mₑ": 1.1, "electron_masses_by_direction_mₑ": {"along b": 0.67, "at 5° from a": 1.1, "at 5° from the normal to the ab plane": 2.5}, "electron_density_of_states_mass_mₑ": 2.7, "effective_density_of_conduction_states_at_300_K_per_cm3": 1.1e+20, "conduction_bottom_at": "near k = (0.5, 0.45, 0)", "distance_to_the_next_conduction_band_eV": 0.0, "hole_mass_mₑ": 1.7, "hole_masses_by_direction_mₑ": {"along a": 0.78, "along b": 2.5, "normal to the ab plane": 25}, "hole_density_of_states_mass_mₑ": 4.4, "effective_density_of_valence_states_at_300_K_per_cm3": 2.3e+20, "valence_top_at": "near k = (0.01, 0.27, −0.49)", "distance_to_the_next_valence_band_eV": 0.58}, "structure": {"cell": {"a": 6.992, "b": 4.049, "c": 8.422, "beta": 105.78}, "sites": [["Pb", "2e", 0.1985, 0.25, 0.4195], ["In", "2e", 0.2208, 0.25, 0.9362], ["Cl", "2e", 0.5947, 0.25, 0.3409], ["F", "2e", 0.0128, 0.25, 0.629], ["F", "2e", 0.0032, 0.25, 0.1242]], "relaxed_in": "r²SCAN+rVV10", "starting_structure": "a calculated one from the Alexandria database"}, "ground_state": {"method": "r²SCAN+rVV10", "program": "dft", "energy_above_hull_meV_per_atom": 102, "magnetic_order": "none"}, "run_times": {"this_property": ["r²SCAN+rVV10 single point with band energies, 6 runs (10 atoms, 48 k-points): from 6 s (bands at 74 k-points) to 12 s (bands at 320 k-points) on 16 vCPUs (Intel Xeon), summing to 55 s.", "r²SCAN+rVV10 single point with band energies (10 atoms, 48 k-points, bands at 2 k-points): 7 s on 4 vCPUs (Intel Xeon).", "BoltzTraP2, band interpolation and Boltzmann transport (10 atoms, 4 bands, 641 irreducible k-points): 21 s on 4 vCPUs (Intel Xeon).", "Together these used 17 vCPU-minutes."]}}